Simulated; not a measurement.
{"formula": "Ti4MnRu3", "space_group": "P4/mmm", "property": "relaxed structure and formation energy", "method": {"name": "r²SCAN", "program": "dft", "known_error": "On magnetic metals in our tests, it missed measured formation enthalpies by 0.08 eV per atom and volumes by 2% on average. Its competing phases and elements may have used one too. Put on one zero, their energies agreed within 0.13 meV per atom in nine of ten, but about one magnetic run in fifty ended in another state."}, "notes": ["A learned potential took the relaxation's first steps, and DFT finished it. No distortion of lower symmetry was looked for, except any that an order of spins or orbitals brings, so the crystal may be unstable against one.", "The hull is built from a list of measured and predicted phases of these elements, in the same method. Most of those were relaxed by a learned potential and then loosely by DFT, which in a few left the potential's cell as it was.", "In our tests the cohesive energies of 22 transition metals missed by 0.4 eV per atom on average, and a compound carries its elements' errors in proportion.", "The states at the Fermi level are averaged over about 0.1 eV.", "A label such as Ti1 counts that element's sites, in the structure's order.", "The formation energy is relative to ω-Ti (lower in r²SCAN than its usual form), antiferromagnetic δ-Mn (lower in r²SCAN than its usual form) and hcp Ru.", "Our list of phases has no other structure of this formula, so none was compared.", "r²SCAN can give a metal moments that are too large, or that the real one lacks, and can choose the wrong order."], "caution": "Some of these results are doubtful; see the notes after them.", "structure": {"cell": {"a": 3.058, "c": 12.287}, "sites": [["Ti", "2g", 0, 0, 0.1259], ["Ti", "2g", 0, 0, 0.3748], ["Mn", "1c", 0.5, 0.5, 0], ["Ru", "1d", 0.5, 0.5, 0.5], ["Ru", "2h", 0.5, 0.5, 0.2503]], "relaxed_in": "r²SCAN", "before_relaxation": {"source": "a calculated one from the Alexandria database", "space_group": "P4/mmm", "cell": {"a": 3.055, "c": 12.245}, "sites": [["Ti", "2g", 0, 0, 0.1183], ["Ti", "2g", 0, 0, 0.3725], ["Mn", "1c", 0.5, 0.5, 0], ["Ru", "1d", 0.5, 0.5, 0.5], ["Ru", "2h", 0.5, 0.5, 0.2481]]}}, "values": {"formation_energy_eV_per_atom": -0.663, "energy_above_hull_meV_per_atom": 5, "cohesive_energy_eV_per_atom": 5.77, "band_gap_eV": 0.0, "states_at_fermi_level_per_eV_per_atom": 0.33, "unenhanced_sommerfeld_coefficient_mJ_per_K2_per_mol_of_atoms": 0.77, "density_g_per_cm3": 7.94, "volume_Å3_per_atom": 14.37, "magnetic_order": "ferrimagnetic", "kind_of_order_is_decided_in_this_method": false, "net_moment_μB_per_formula_unit": 1.07, "dimensions_of_bonding": 3, "is_polar": false, "nearest_neighbours_Å": {"Ti–Ru": 2.65, "Ti–Mn": 2.66}, "neighbours": {"Ti1": "4 Ru at 2.65 Å, 4 Mn at 2.66 Å and 6 Ti (5 at 3.06 and 1 at 3.09 Å)", "Ti2": "8 Ru at 2.65 Å and 6 Ti (5 at 3.06 and 1 at 3.08 Å)", "Mn": "8 Ti at 2.66 Å, 4 Mn at 3.06 Å and 2 Ru at 3.08 Å", "Ru1": "8 Ti at 2.65 Å and 6 Ru (4 at 3.06 and 2 at 3.07 Å)", "Ru2": "8 Ti at 2.65 Å, 5 Ru (4 at 3.06 and 1 at 3.07 Å) and 1 Mn at 3.08 Å"}, "lowest_mixture_of_other_formulas": [{"formula": "Ti6MnRu5", "space_group": "Immm", "share_of_atoms": 0.833, "formation_energy_eV_per_atom": -0.727, "structure_is_from": "Alexandria"}, {"formula": "Ti3Mn2Ru", "space_group": "P4/mmm", "share_of_atoms": 0.167, "formation_energy_eV_per_atom": -0.368, "structure_is_from": "Alexandria"}], "energy_above_that_mixture_meV_per_atom": 5}, "notes_on_the_results": {"notes": ["The relaxed crystal is itself among the listed phases, one from Alexandria.", "The magnetic order is undecided, since the lowest states are too close to rank with confidence."]}, "run_times": {"relaxation_and_ground_state": ["The learned potential PET-OMat, first guess at the structure, which DFT may not use (8 atoms): 8 s on 4 vCPUs (Intel Xeon).", "r²SCAN single point, 10 runs: from 11 s (8 atoms, 392 k-points, light settings) to 41 s (16 atoms, 196 k-points, spin-polarised, light settings) on 4 vCPUs (AMD EPYC), summing to 3.6 min.", "r²SCAN single point, 5 runs (spin-polarised): from 26 s (16 atoms, 396 k-points) to 41 s (32 atoms, 162 k-points, light settings) on 16 vCPUs (AMD EPYC), summing to 2.6 min.", "r²SCAN relaxation, 5 runs (spin-polarised): from 17 s (8 atoms, 324 k-points, 6 steps) to 59 s (16 atoms, 128 k-points, 13 steps) on 16 vCPUs (AMD EPYC), summing to 3.0 min.", "r²SCAN relaxation (8 atoms, 324 k-points, 5 steps): 18 s on 4 vCPUs (AMD EPYC).", "r²SCAN single point, 6 runs (spin-polarised, light settings): from 38 s (8 atoms, 324 k-points) to 2.3 min (8 atoms, 392 k-points) on 4 vCPUs (AMD EPYC), summing to 6.5 min.", "r²SCAN single point, 6 runs (spin-polarised, light settings): from 42 s (16 atoms, 200 k-points) to 3.8 min (16 atoms, 216 k-points) on 16 vCPUs (AMD EPYC), summing to 14 min.", "r²SCAN relaxation, 4 runs (16 atoms, spin-polarised): from 3.1 min (180 k-points, 7 steps) to 19 min (168 k-points, 7 steps) on 16 vCPUs (AMD EPYC), summing to 39 min.", "r²SCAN relaxation, with its SCF unconverged, 2 runs (16 atoms, spin-polarised): 2.4 min (168 k-points) and 3.2 min (180 k-points) on 16 vCPUs (AMD EPYC).", "r²SCAN single point with band energies (8 atoms, 768 k-points, bands at 196 k-points, spin-polarised): 16 s on 16 vCPUs (AMD EPYC).", "Together these used 18 vCPU-hours."]}}